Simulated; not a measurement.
{"formula": "SrMn(SeO4)2", "space_group": "R-3", "property": "orbital make-up of the electronic states", "method": {"name": "r²SCAN+U (U = 1.7 eV on Mn), with Löwdin's projections of the states", "program": "our DFT code", "known_error": "In our tests on eleven compounds of Cr to Ni, VASP's U, which acts on other orbitals than our DFT code's, gave the d states 1 to 9 points more of the valence edge, in one made the lowest empty state another band's, and moved the d states' centre up by up to 0.4 eV and the anion's p down by up to 0.6 in the five where those were compared, while another choice of orbitals often changes a share by 10 to 60% of itself."}, "notes": ["Our DFT code projects the states on free atoms' orbitals, made orthogonal by Löwdin's method, and our own script averages over energy, so counts and shares are approximate.", "A shell's centre is the mean energy of the middle 80% of its filled states, over all its element's atoms, and its marks are the means around their 10% and 90% points. Its count includes its share of the bonds, so a formally empty shell has one too.", "What a shell has below the lowest energy that is counted, as in the 2s bands of N, O and F, is left out, so its count can be short.", "Energies are from the valence-band top, and states are counted down to −12 eV. A shell may have gaps between its marks, so its centre is a mean and needn't be a level. Weight in a distant band can pull a mark far out, and the centre too.", "The U lowers the filled states of the shell that it acts on and raises the empty ones, so these figures depend on its size.", "The shares of the highest filled and the lowest empty state are means over any states that are degenerate with them. Those within 0.3 eV can differ, since a flatter band nearby can outweigh that state.", "The empty d shell of Sr is projected on for the shares, and not for the counts.", "The d shell of Sr is wide enough to take in part of the neighbours' states, so its weight in the filled states can be too high.", "These states are calculated without spin–orbit coupling, which would split Se 4p.", "The remaining notes are on the crystal's structure and ground state.", "In our tests on oxides of divalent Mn or Ni, the gap in r²SCAN with a U was mostly too narrow, by up to 1.8 eV.", "r²SCAN+U can choose the wrong magnetic order, or give one to a crystal that really has none."], "caution": "Some of these results are doubtful; see the notes after them.", "structure": {"cell": {"a": 5.021, "c": 21.846}, "sites": [["Sr", "3a", 0, 0, 0], ["Mn", "3b", 0, 0, 0.5], ["Se", "6c", 0, 0, 0.2483], ["O", "6c", 0, 0, 0.3237], ["O", "18f", 0.009, 0.3188, 0.7735]], "relaxed_in": "r²SCAN+U (U = 1.7 eV on Mn)", "starting_structure": "a calculated one from the Alexandria database"}, "values": {"filled_shells": {"Mn 3d": {"electrons_per_atom": 5.1, "centre_eV": -1.93, "lower_mark_eV": -4.5, "upper_mark_eV": -0.2}, "Se 4p": {"electrons_per_atom": 1.4, "centre_eV": -6.59, "lower_mark_eV": -7.1, "upper_mark_eV": -4.7}, "O 2p": {"electrons_per_atom": 4.9, "centre_eV": -3.49, "lower_mark_eV": -7.1, "upper_mark_eV": -1.7}}, "shares_within_0.3_eV_of_the_valence_band_top_percent": {"Mn 3d": 56, "O 2p": 38, "Se 4p": 1, "Sr 4d": 1, "the rest": 4}, "shares_within_0.3_eV_of_the_conduction_band_bottom_percent": {"O 2p": 30, "Se 4p": 1, "Sr 4d": 1, "the rest": 69}, "shares_of_the_highest_filled_state_percent": {"Mn 3d": 52, "O 2p": 45, "the rest": 3}, "shares_of_the_lowest_empty_state_percent": {"O 2p": 26, "Se 4p": 1, "Sr 4d": 1, "the rest": 72}, "other_spins_edge_below_the_valence_band_top_eV": 1.54, "other_spins_edge_above_the_conduction_band_bottom_eV": 0.23, "top_and_bottom_have_opposite_spins": false}, "ground_state": {"method": "r²SCAN+U", "program": "our DFT code", "energy_above_hull_meV_per_atom": 81, "magnetic_order": "ferromagnetic", "kind_of_order_is_decided_in_this_method": false}, "notes_on_the_results": {"notes": ["The rest of the states lies in shells that aren't named, such as most elements' outer s, or in no orbital, as between the atoms. At the conduction-band bottom it is so large that the named shells are a poor description. Most metals' empty p shells aren't projected on, so their neighbours' counts and shares take in part of that weight.", "The remaining notes are on the crystal's structure and ground state.", "The magnetic order is undecided, since the lowest states are too close to rank with confidence.", "The gap depends on the order: in r²SCAN+U and on the same k-points, another state, with opposed spins and no net moment, has a gap that is 0.12 eV wider."]}, "run_times": {"this_property": ["Our DFT code, r²SCAN+U single point with density of states, 2 runs (12 atoms, 6×6×6 k-mesh, 13×13×13 k-mesh for the density of states, spin-polarised): 40 to 46 s each on 16 vCPUs (AMD EPYC).", "Of these, the runs added for the analysis of the shells (methods run: r²SCAN+U) used 11 vCPU-minutes.", "Of these, the runs added for the analysis of the band edges (methods run: r²SCAN+U) used 12 vCPU-minutes.", "A calculation may also rest on runs that weren't added for it."]}}